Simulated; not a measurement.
{"formula": "Zn2ICl3", "space_group": "Pmm2", "property": "spin–orbit splittings at the band edges", "method": {"name": "r²SCAN with spin–orbit coupling", "program": "dft", "known_error": "In our tests on 11 semiconductors with no atom heavier than tellurium, r²SCAN's split-off energies were typically 5% under the measured ones (in Carrier and Wei, arXiv:cond-mat/0403409), while its gaps are usually too narrow, and its spin splittings have had only one test against measurement (Sakano et al., arXiv:1205.3005)."}, "notes": ["The bands, and so the gap, were made self-consistent with spin–orbit coupling, with no atom moved.", "Coordinates of k are in the reciprocal axes of the conventional cell.", "The remaining notes are on the crystal's structure and ground state.", "The gap of a halide in r²SCAN+rVV10 is typically 25 to 35% too narrow, by our tests."], "values": {"r²SCAN_gap_without_the_coupling_eV": 2.15, "r²SCAN_gap_with_the_coupling_eV": 2.13, "valence_top_at": "zone-boundary point k = (0, 0.5, 0)", "conduction_bottom_at": "Γ", "valence_spin_splitting_meV": 0, "valence_spin_splitting_coefficient_α_eV_Å": 0.07, "conduction_spin_splitting_meV": 0, "conduction_spin_splitting_coefficient_α_eV_Å": 0.09}, "structure": {"cell": {"a": 3.79, "b": 3.9, "c": 10.717}, "sites": [["Zn", "1a", 0, 0, 0], ["Zn", "1d", 0.5, 0.5, 0.4624], ["I", "1b", 0, 0.5, 0.8429], ["Cl", "1b", 0, 0.5, 0.3438], ["Cl", "1c", 0.5, 0, 0.122], ["Cl", "1c", 0.5, 0, 0.5778]], "relaxed_in": "r²SCAN+rVV10", "starting_structure": "a calculated one from the Open Quantum Materials Database"}, "ground_state": {"method": "r²SCAN+rVV10", "program": "dft", "energy_above_hull_meV_per_atom": 33, "magnetic_order": "none"}, "notes_on_the_results": {"notes": ["Without the coupling, neither edge is a threefold level that lies clear of the other bands, so no split-off energy is given.", "Spins at the valence edge: the band's two branches lie within 1 meV of each other. Near the zone-boundary point k = (0, 0.5, 0) they part by 2αk, with a linear coefficient α of 0.07 eV Å along [1 0 0], 0.06 along [0 1 0], and next to nothing at right angles to both. The spins circle round the point at right angles to k, in Rashba's pattern. Their component along any one axis makes up at most 63% of their squared length, with each direction of k weighted by its splitting squared. Rashba's pattern makes up 98% of the spins' squared length, with the same weights.", "Spins at the conduction edge: the band's two branches lie within 1 meV of each other. Near Γ they part by 2αk, with a linear coefficient α of 0.09 eV Å along [0 1 0], 0.07 along [1 0 0], and next to nothing at right angles to both. The spins circle round the point at right angles to k, in Rashba's pattern. Their component along any one axis makes up at most 68% of their squared length, with each direction of k weighted by its splitting squared. Rashba's pattern makes up 97% of the spins' squared length, with the same weights."]}, "run_times": {"this_property": ["r²SCAN single point, 2 runs (6 atoms): 6 s (240 k-points) and 9 s (60 k-points) on 4 vCPUs.", "r²SCAN single point with band energies, 3 runs (6 atoms, 60 k-points): from 4 s (bands at 18 k-points) to 6 s (bands at 103 k-points) on 4 vCPUs (AMD EPYC), summing to 14 s.", "r²SCAN+SOC single point with band energies (6 atoms, 60 k-points, with a search for the band edges over many further k-points): 21 s on 16 vCPUs (Intel Xeon).", "Together these used 7.5 vCPU-minutes."]}}